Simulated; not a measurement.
{"formula": "Ag2SbBr5", "space_group": "Cm", "property": "Bader charges", "method": {"name": "r²SCAN+rVV10, with Bader's analysis of the density", "program": "our DFT code", "known_error": "In our tests on over 100 crystals, our DFT code's and VASP's mean charges of an element differed by 0.01 e in the median, and by about 0.3 e at most, in perchlorates, where our DFT code's match a calculation with all the electrons."}, "notes": ["A Bader charge is not an oxidation state: in a salt it's usually smaller, and in an alloy it also counts how the atoms share the space.", "Our own script averages the atoms' charges, and gives any maximum of the density on a bond between two like atoms of a non-metal or metalloid to those atoms.", "The values leave out spin–orbit coupling.", "The remaining notes are on the crystal's structure and ground state.", "r²SCAN+rVV10 puts Cu's and Ag's filled d levels too high, so such a compound's gap is typically 1 to 2 eV too narrow, and can close."], "values": {"mean_charges_e": {"Ag": 0.46, "Sb": 1.36, "Br": -0.46}, "mean_basin_volumes_Å3": {"Ag": 23.4, "Sb": 26.3, "Br": 35.4}}, "structure": {"cell": {"a": 12.582, "b": 7.381, "c": 6.17, "beta": 119.03}, "sites": [["Ag", "4b", 0, 0.2217, 0], ["Sb", "2a", 0.3501, 0, 0.3212], ["Br", "2a", 0.1591, 0, 0.8747], ["Br", "2a", 0.5639, 0, 0.8347], ["Br", "2a", 0.918, 0, 0.1966], ["Br", "4b", 0.2654, 0.2506, 0.4783]], "relaxed_in": "r²SCAN+rVV10", "starting_structure": "a calculated one from the Alexandria database"}, "ground_state": {"method": "r²SCAN+rVV10", "program": "our DFT code", "energy_above_hull_meV_per_atom": 89, "magnetic_order": "none"}, "notes_on_the_results": {"notes": ["The remaining notes are on the crystal's structure and ground state.", "The crystal's relaxation began in space group P1 with 8 atoms in the primitive cell, and ended within 0.03 Å of the higher symmetry of space group Cm."]}, "run_times": {"this_property": ["Our DFT code, r²SCAN+rVV10 single point with Bader charges (8 atoms, 150 k-points): 62 s on 4 vCPUs (Intel Xeon)."]}}